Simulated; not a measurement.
{"reaction": "HfI4 → HfI3 + I", "what": "Loss of I from hafnium tetraiodide as a radical, in the gas", "about": "Each species is calculated as one uncharged molecule in vacuum, in its lowest form found, whatever its form in a real solid, liquid or vapour. Molecules are chosen to fill series, and some have never been made.", "series": ["Loss of I from MI4 as a radical, in the gas", "Loss of X from HfX4 as a radical, in the gas", "Loss of I from HfI3Z as a radical, in the gas", "Loss of I from HfIZ3 as a radical, in the gas", "Loss of I from HfIₙCp₄₋ₙ as a radical, in the gas", "Loss of I from HfIₙ as a radical, in the gas"], "method": {"program": "The DFT code, in Gaussian basis sets, with all electrons and scalar relativity (X2C).", "structures": "Shapes, conformers and spins were searched with the learned potential OrbMol-v2. The lowest few of each spin were then relaxed in PBE0-D3(BJ), which also gave the harmonic vibrations. That used x2c-TZVPPall on C and H, and the energies' basis on other atoms.", "energies": "Single points on those structures, each with a search for lower electronic states, in x2c-TZVPPall (quadruple zeta from K on) with added diffuse functions, and with no counterpoise correction. Open shells are unrestricted, and so is a singlet where that lowers it. Each species has the spin that is lowest in ωB97M-V, which is the main method. ωB97M(2) is a double hybrid. Its second-order term can fail badly for a partly filled d shell, above all in the first row.", "CCSD(T)": "On restricted Hartree–Fock orbitals, in x2c-TZVPPall, plus MP2's change on going to x2c-QZVPPall with added diffuse functions. Hf to Hg instead have cc-pwCVTZ-PP and cc-pwCVQZ-PP, with core potentials. The valence is correlated, with any shells just under it, and the rest is frozen. It isn't extrapolated to a complete basis.", "thermal_terms": "An ideal gas at 1 bar, of rigid rotors with PBE0-D3(BJ)'s unscaled harmonic vibrations. The entropy of modes under about 100 cm⁻¹ is damped by Grimme's formula. Only one conformer counts, so entropies and free energies of floppy molecules are rough. All the methods share these terms, and the spin–orbit shift.", "charges_and_bond_orders": "Intrinsic charges and spin populations come from the DFT code's own form of intrinsic atomic orbitals, and bond orders are Wiberg–Mayer indices in similar orbitals.", "spin_orbit_coupling": "Its shift is that of self-consistent two-component PBE0, in a triple-zeta basis with spin–orbit core potentials on heavy atoms. A light degenerate radical has its first-order lowering instead, and a free F, Cl or Br atom has its hydride's shift plus that lowering (an atom's from the DFT code's built-in PBE atom)."}, "check_against_measurements": "This reaction counts as unchecked, as the check had too few cases like it. On 30 measured transition metals' bond enthalpies (nearly all to F, Cl or methyl, and none of them to Zr or Hf), ωB97M-V is off by a mean of 18 kJ/mol (4.8%), and passes the marks that were set beforehand.", "check_of_the_search": "Of 139 random reactions that were searched again, with 2.5 times the effort and other random starts, 0 of 263 species and 2 of 32 saddles came out over 4 kJ/mol lower. The largest fall in a barrier was 41 kJ/mol (13%). The reaction enthalpies moved by a mean of 0.1 kJ/mol (0.04%). That leaves out 1 whose repeat hadn't ended.", "products_less_reactants": {"enthalpy_at_298_K_kJ_per_mol": {"ωB97M-V": 336.5, "PBE0-D3(BJ)": 352.7, "r²SCAN-D4": 349.9, "ωB97M(2)": 360.2, "CCSD(T)": 358.5}, "agreement": "The 5 values agree on its sign. They span 24 kJ/mol, or 7% of ωB97M-V's.", "its_parts_kJ_per_mol": {"ωB97M-V electronic energy": 370.0, "spin–orbit shift": -32.0, "PBE0-D3(BJ) zero-point energy": -2.1, "heating to 298 K": 0.6}, "PBE0-D3(BJ)_entropy_at_298_K_J_per_mol_K": 150, "ωB97M-V_Gibbs_energy_at_1_bar_kJ_per_mol": {"298 K": 292, "500 K": 260, "700 K": 228}, "D3(BJ)_dispersion's_part_of_PBE0's_value_kJ_per_mol": 13.3}, "the_broken_bond_in_PBE0-D3(BJ)": {"ligand": "I", "distances_Å": {"Hf–I": 2.662}, "bond_order": 1.19, "relaxed_force_constant_N_per_m": 180, "ligand's_intrinsic_charge_e": -0.2, "ligand's_Bader_charge_e": -0.51, "electronic_energy_to_part_the_unrelaxed_fragments_kJ_per_mol": 410, "their_relaxation_afterwards_kJ_per_mol": {"the rest": -25, "the ligand": 0}}, "ceilings_on_the_rate": {"method": "A rough ceiling, as no path was searched: the equilibrium constant, times the rate at which the two products would rejoin if every collision of hard spheres 5 Å across did so, and at most kT/h. A barrier to rejoining, a change of spin or the need to line up makes the real rate lower, perhaps by powers of ten. It's the forward rate alone, in the high-pressure limit, so a small molecule at a reactor's pressure can be far slower, and a surface far faster. The rates aren't checked against measurements, and an error of 10 kJ/mol changes one 8-fold at 300 °C. The methods share their entropies, whose error can be tenfold too, and isn't in the spread.", "200 °C": {"log10_of_the_rate_per_s": {"ωB97M-V": -19.6, "PBE0-D3(BJ)": -21.4, "r²SCAN-D4": -21.1, "ωB97M(2)": -22.2, "CCSD(T)": -22.0}, "spread_across_methods_in_powers_of_ten": 2.6, "in_ωB97M-V": {"set_by": "the products' parting", "ΔH_kJ_per_mol": 336, "log10_of_the_prefactor_of_exp(−ΔH/RT)_per_s": 17.5}}, "300 °C": {"log10_of_the_rate_per_s": {"ωB97M-V": -13.1, "PBE0-D3(BJ)": -14.6, "r²SCAN-D4": -14.3, "ωB97M(2)": -15.3, "CCSD(T)": -15.1}, "spread_across_methods_in_powers_of_ten": 2.2, "in_ωB97M-V": {"set_by": "the products' parting", "ΔH_kJ_per_mol": 335, "log10_of_the_prefactor_of_exp(−ΔH/RT)_per_s": 17.5}}, "400 °C": {"log10_of_the_rate_per_s": {"ωB97M-V": -8.5, "PBE0-D3(BJ)": -9.8, "r²SCAN-D4": -9.6, "ωB97M(2)": -10.4, "CCSD(T)": -10.2}, "spread_across_methods_in_powers_of_ten": 1.8, "in_ωB97M-V": {"set_by": "the products' parting", "ΔH_kJ_per_mol": 335, "log10_of_the_prefactor_of_exp(−ΔH/RT)_per_s": 17.5}}}, "species": [{"species": "HfI4", "name": "hafnium tetraiodide", "formula": "HfI4", "spin": "singlet", "starts_relaxed": {"by the learned potential": 16, "by DFT, until clearly higher": 3}, "in_PBE0-D3(BJ)": {"bonds_to_the_centre": [{"ligand": "I", "count": 4, "distances_Å": {"Hf–I": 2.661}, "bond_order": 1.19, "relaxed_force_constant_N_per_m": 181, "ligand's_intrinsic_charge_e": -0.2}], "angles_degrees": {"I–Hf–I": [109, 110]}, "centre's_charge_e": {"intrinsic": 0.8, "Bader": 2.05}, "dipole_moment_D": 0.0, "highest_filled_level_eV": -7.9, "orbital_gap_eV": 5.34, "zero_point_energy_kJ_per_mol": 6.4, "entropy_at_298_K_J_per_mol_K": 426, "strongest_harmonic_infrared_bands_[cm⁻¹,km/mol]": [[218, 96]], "atoms_Å": "Hf 0.000 0.000 0.000; I 0.635 -2.581 0.142; I 0.110 0.802 -2.535; I 1.719 1.421 1.453; I -2.465 0.364 0.937"}}, {"species": "HfI3", "name": "hafnium triiodide", "formula": "HfI3", "spin": "doublet", "⟨S²⟩_in_ωB97M-V": 0.752, "starts_relaxed": {"by the learned potential": 16, "by DFT, until clearly higher": 5}, "in_PBE0-D3(BJ)": {"bonds_to_the_centre": [{"ligand": "I", "count": 3, "distances_Å": {"Hf–I": 2.665}, "bond_order": 1.15, "relaxed_force_constant_N_per_m": 173, "ligand's_intrinsic_charge_e": -0.24}], "angles_degrees": {"I–Hf–I": [120]}, "centre's_charge_e": {"intrinsic": 0.73, "Bader": 1.67}, "centre's_intrinsic_spin_population": 1.08, "dipole_moment_D": 0.01, "highest_filled_level_eV": -5.98, "orbital_gap_eV": 3.49, "zero_point_energy_kJ_per_mol": 4.3, "entropy_at_298_K_J_per_mol_K": 395, "strongest_harmonic_infrared_bands_[cm⁻¹,km/mol]": [[219, 70]], "atoms_Å": "Hf 0.000 0.000 0.000; I 2.614 0.188 0.485; I -1.355 2.131 -0.853; I -1.267 -2.315 0.378"}}, {"species": "I", "name": "iodine atom", "formula": "I", "smiles": "[I]", "spin": "doublet", "⟨S²⟩_in_ωB97M-V": 0.753}], "run_times": ["search over shapes, conformers and spins, with the learned potential OrbMol-v2, 2 runs (4 to 5 atoms): 13 to 14 s each on 4 vCPUs (AMD EPYC).", "PBE0-D3(BJ) relaxations and vibrations, in the DFT code, 2 runs (4 to 5 atoms): 535 to 977 s each on 8 vCPUs (AMD EPYC).", "single points in four functionals, with PBE0's charges and bond orders, in the DFT code, 2 runs (4 to 5 atoms): 107 to 172 s each on 8 vCPUs (AMD EPYC).", "PBE0-D3(BJ) relaxations and vibrations, in the DFT code (1 atoms): 6 s on 4 vCPUs (AMD EPYC).", "single points in four functionals, with PBE0's charges and bond orders, in the DFT code (1 atoms): 7 s on 4 vCPUs (AMD EPYC).", "PBE0 single points without and with spin–orbit coupling, in the DFT code (5 atoms): 9 s on 8 vCPUs (AMD EPYC).", "CCSD(T) in a triple-zeta basis, and MP2 in a quadruple-zeta one, in the DFT code, 2 runs (4 to 5 atoms): 137 to 435 s each on 16 vCPUs (AMD EPYC).", "PBE0 single points without and with spin–orbit coupling, in the DFT code, 2 runs (1 to 4 atoms): 4 to 54 s each on 4 vCPUs (AMD EPYC).", "CCSD(T) in a triple-zeta basis, and MP2 in a quadruple-zeta one, in the DFT code (1 atoms): 5 s on 4 vCPUs (AMD EPYC).", "PBE0-D3(BJ) single points of the two unrelaxed fragments, in the DFT code (4 atoms): 38 s on 4 vCPUs (AMD EPYC)."]}